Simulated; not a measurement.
{"formula": "TaNi12Si3", "space_group": "P4/mmm", "property": "optical response and colour of a metal", "method": {"name": "r²SCAN", "program": "dft", "known_error": "In our tests on 21 metals, its reflectance near 633 nm missed the measured one by 4 percentage points in the median, but by 19 to 28 in copper, TiN and AuAl₂, and in an earlier test by 38 in VN."}, "notes": ["The spectrum is that of independent particles, without local fields or spin–orbit coupling. The free electrons' damping isn't calculated, but taken as 0.1 eV. The transitions between bands are smeared by 0.1 eV, and their lifetimes, which would smooth peaks and dips, are left out.", "A reflectance is a flat surface's at normal incidence, and the colour is that of its mirror reflection in daylight. They and ε are means over polarisations. The film is free-standing and has that mean ε, and the sunlight is AM1.5G. The sphere is far smaller than the wavelength, and a value for a range is a mean over photon energy.", "The lowest plasmon is taken as the first energy at which ε₁ rises through zero with an ε₂ under 2, or under 5 if that zero is sharp. The strongest peak of energy loss can lie far higher. Over 8 eV ε₁ often grazes zero, so the plasmon can be many eV wide, and another zero could have counted. Its energy hasn't been tested against measurement."], "values": {"unscreened_plasma_energy_of_free_electrons_eV": 2.19, "least_unscreened_plasma_energy_over_polarisations_eV": 1.28, "polarisation_of_plasmon_and_onset": "across c", "lowest_plasmon_eV": 19.36, "interband_onset_eV": null, "reflectance_percent": {"450 nm": 56, "550 nm": 63, "633 nm": 67, "650 nm": 66}, "permittivity_at_633_nm": {"ε1": -8.8, "ε2": 34}, "interband_ε2": {"0.5 eV": 25, "0.75 eV": 45, "1 eV": 54, "1.25 eV": 55, "1.5 eV": 52, "2 eV": 32, "3 eV": 15, "5 eV": 7.9}, "plasmonic_quality_−ε1/ε2_at_633_nm": 0.26, "colour_CIELAB": {"L*": 83, "a*": 2, "b*": 7, "C*": 7}, "sunlight_absorbed_by_an_opaque_piece_percent": 37, "daylight_through_a_10_nm_film_percent": 18, "width_of_hyperbolic_range_eV": 0.0, "absorption_of_a_small_sphere_in_water_um2_per_um3": {"400 to 700 nm": 14, "700 to 1350 nm": 2.6}, "mean_interband_ε2_from_800_to_2500_nm": 48}, "structure": {"cell": {"a": 3.522, "c": 13.948}, "sites": [["Ta", "1a", 0, 0, 0], ["Ni", "1c", 0.5, 0.5, 0], ["Ni", "1d", 0.5, 0.5, 0.5], ["Ni", "2h", 0.5, 0.5, 0.2549], ["Ni", "4i", 0, 0.5, 0.1326], ["Ni", "4i", 0, 0.5, 0.3775], ["Si", "1b", 0, 0, 0.5], ["Si", "2g", 0, 0, 0.2583]], "relaxed_in": "r²SCAN", "starting_structure": "a guess, made by putting other elements into a known structure and scaling its cell"}, "ground_state": {"method": "r²SCAN", "program": "dft", "energy_above_hull_meV_per_atom": 10, "magnetic_order": "none"}, "notes_on_the_results": {"notes": ["The free electrons' plasma energy is 2.19 eV (2.5 across c and 1.3 along c). The plasmon is given for light polarised across c, where the crystal conducts best. That polarisation's ε₁ first rises through zero at 0.31 eV, but with an ε₂ of 37 that is too damped to count as a plasmon. The lowest zero that is sharp, or has little loss, is the plasmon at 19.36 eV.", "Up to 8 eV, the mean ε₂ of the transitions between bands has a local peak of 59 at 1.2 eV. For light polarised across c, the ε₂ of the transitions between bands is already over 1 at 0.3 eV, the lowest energy that is looked at, so no onset is given. A clear window, in which it stays under 1 just above the plasmon, is looked for only where the plasmon lies under 5 eV.", "The absorption of a small sphere of it in water has no strong, clear peak between 0.5 and 5 eV, but rises to 58 μm² per μm³ by 5 eV. The sphere's plasmon needs ε₁ near −3.5 and a small ε₂.", "From 5.43 eV to 5.77 eV, ε₁ is negative for one polarisation and positive for another, and that is the widest of several such stretches. But to count as hyperbolic it has to be larger in size than ε₂ in both, and no such range is 0.05 eV wide. Within that stretch it comes nearest at 5.61 eV, where ε is −0.84 + 8.4i across c and 0.90 + 9.1i along c."]}, "run_times": {"this_property": ["r²SCAN single point with independent-particle optics (16 atoms, 324 k-points, 162-point k-mesh for the optics, 247 bands, k·p interpolation between the k-points): 5.7 min on 4 vCPUs (Intel Xeon)."]}}